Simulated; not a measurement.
{"formula": "B4C", "space_group": "Cm", "property": "surface energy and band edges", "of": {"face": "(1 1 -1)", "terminations": ["half a plane of BC, with C at 0.34 Å beneath it as cut", "half a plane of BC, with B at 0.24 Å beneath it as cut"]}, "method": {"name": "r²SCAN on a slab", "program": "dft"}, "notes": ["The cut leaves half of one plane on each side, and a face that ends in a whole plane can have very different values.", "The cut breaks 19.0 B–B (1.74 to 1.80 Å) and 12.1 B–C (1.61 to 1.76 Å) bonds per nm², for the two new faces together.", "The slab's two sides differ, so its energy and stress are their means, and any pair of numbers is in the order of the terminations.", "The slab is bare and stoichiometric. A learned potential (PET-OMat) chose its cut.", "The remaining notes are on the crystal's structure and ground state.", "The gap in r²SCAN is typically 20 to 30% too narrow, by our tests."], "caution": "Some of these results are doubtful; see the notes after them.", "values": {"mean_surface_energy_J_per_m2": null, "ionisation_energy_eV": null, "electron_affinity_eV": null}, "structure": {"cell": {"a": 8.753, "b": 5.594, "c": 5.045, "beta": 118.8}, "sites": [["B", "2a", 0, 0, 0], ["B", "2a", 0.1852, 0, 0.6568], ["B", "2a", 0.3834, 0, 0.6312], ["B", "2a", 0.6939, 0, 0.8083], ["B", "4b", 0.0249, 0.1625, 0.324], ["B", "4b", 0.1327, 0.2568, 0.1185], ["B", "4b", 0.2509, 0.2543, 0.5141], ["B", "4b", 0.3566, 0.161, 0.304], ["C", "2a", 0.1965, 0, 0.9944], ["C", "2a", 0.5729, 0, 0.9232], ["C", "2a", 0.8177, 0, 0.701]], "relaxed_in": "r²SCAN", "starting_structure": "a calculated one from the Alexandria database", "slab": {"atoms": 150, "thickness_A": 18.7, "surface_cell": {"a": 5.58, "b": 10.39, "gamma": 91.4}}}, "ground_state": {"method": "r²SCAN", "program": "dft", "energy_above_hull_meV_per_atom": 0, "magnetic_order": "none"}, "notes_on_the_results": {"notes": ["As cut, the slab has an electric field inside, from a polar cut or from charge that passes between its sides, and it wasn't relaxed. Another termination of this face needn't have one. Such a field tilts a slab's levels, and makes its energy depend on its thickness. So its figures are unreliable, and none is given as a value."], "on_the_method": {"known_error": "None applies, since it gives no value."}}, "run_times": {"this_property": ["The learned potential PET-OMat, first guess at the structure, which DFT may not use (15 atoms): 10 s on 4 vCPUs (Intel Xeon).", "The learned potential PET-OMat, screening and relaxations of candidate slabs, 5 runs (at most 128 atoms): from 3.1 min (1 face) to 14 min (12 faces) on 16 vCPUs (AMD EPYC), summing to 30 min.", "r²SCAN single point, 27 runs: from 3 s (30 atoms, 56 k-points) to 17 min (150 atoms, 60 k-points, cell with vacuum) on 16 vCPUs, summing to 59 min.", "r²SCAN single point, 6 runs: from 5 s (15 atoms, 96 k-points) to 25 s (45 atoms, 16 k-points, cell with vacuum) on 4 vCPUs (AMD EPYC), summing to 61 s.", "r²SCAN relaxation in a fixed cell, 3 runs (cell with vacuum): from 1.8 min (45 atoms, 49 k-points, 5 steps) to 2.5 min (75 atoms, 49 k-points, 4 steps) on 16 vCPUs (AMD EPYC), summing to 6.1 min.", "HSE06 single point with band energies (15 atoms, 60 k-points, bands at 4 k-points): 17 s on 16 vCPUs (AMD EPYC).", "r²SCAN single point with band energies, 2 runs (15 atoms, 60 k-points, bands at 1 k-point): 5 s each on 4 vCPUs (AMD EPYC).", "HSE06 single point (45 atoms, 16 k-points, cell with vacuum): 4.4 min on 16 vCPUs (AMD EPYC).", "Together these used 27 vCPU-hours.", "These runs were for 8 cuts of its faces together."]}}